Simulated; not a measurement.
{"formula": "Bi4Ge3O12", "space_group": "I-43d", "property": "relaxed structure and ground state", "method": {"name": "BEEF-vdW", "program": "VASP 6.6.1", "in_general": "The crystal is relaxed with density functional theory in VASP, a plane-wave PAW code, using BEEF-vdW, a nonlocal van der Waals functional that was trained on molecules, solids and surfaces, with spin. DFT starts from a learned potential's guess (PET-MAD or PET-OMat) where that lies near the starting structure, and from the starting structure too where the guess goes far. A few collinear magnetic orders are tried wherever a moment survives, and the relaxation keeps the starting symmetry unless such an order lowers it. All this is at 0 K, for perfectly ordered crystals, without zero-point energy, spin–orbit coupling or a Hubbard U. VASP gives the energies, forces and stresses, and our own optimiser moves the atoms and the cell, with the stress corrected for the finite cutoff.", "caveats": ["Spin–orbit coupling, which is left out, may narrow this gap. In our tests on 266 insulators with bismuth, pooled over methods from PBE and r²SCAN to hybrids and G₀W₀, it took 0.45 eV off the gap in the median, and up to 1.7."]}, "values": {"volume_Å3_per_atom": 16.4, "density_g_per_cm3": 6.64, "formation_energy_eV_per_atom": -1.487, "band_gap_eV": 3.57, "least_direct_gap_eV": 3.62, "magnetic_order": "none"}, "structure": {"cell": {"a": 10.763}, "sites": [["Bi", "16c", 0.0889, 0.0889, 0.0889], ["Ge", "12a", 0.375, 0, 0.25], ["O", "48e", 0.0399, 0.1238, 0.6807]], "relaxed_in": "BEEF-vdW", "starting_structure": "a measured one from the Crystallography Open Database", "before_relaxation": {"space_group": "I-43d", "cell": {"a": 10.524}, "sites": [["Bi", "16c", 0.0875, 0.0875, 0.0875], ["Ge", "12a", 0.375, 0, 0.25], ["O", "48e", 0.0377, 0.1233, 0.6805]]}}, "measured": ["Measured at an unlisted temperature: a = 10.524 Å (Kristallografiya 35, 361, 1990; COD 1536787). The relaxed volume is 7.0% larger. In the measured cell, the relaxed fractional coordinates put every atom within 0.03 Å of its measured place."], "notes_on_the_results": {"notes": ["Relaxed Bi₄Ge₃O₁₂: space group I-43d, 38 atoms in the primitive cell, 16.40 Å³ per atom, 6.64 g/cm³", "Neighbours: Bi has 6 O (3 at 2.21 and 3 at 2.67 Å) [BiO₃ trigonal pyramid]. Ge has 4 O at 1.78 Å [GeO₄ tetrahedron, angles 105 to 118°]. O has 1 Ge at 1.78 Å and 2 Bi at 2.21 and 2.67 Å. The shortest Bi–Ge distance is 3.66 Å and Bi–Bi 3.96 Å.", "Formation energy: −1.487 eV per atom, from rhombohedral Bi (space group R-3m), Ge (space group Fd-3m) and O₂ molecules.", "Magnetism: no moments survive from a start with parallel spins.", "Band gap (BEEF-vdW): 3.57 eV, indirect, from H to a point near k = (0.53, 0, 0). At their nearest, the two edges' k-points lie 0.27 Å⁻¹ apart. The least direct gap is 3.62 eV, at a point near k = (0.8, 0, 0). Spin–orbit coupling, which is left out, may narrow this gap. In our tests on 266 insulators with bismuth, pooled over methods from PBE and r²SCAN to hybrids and G₀W₀, it took 0.45 eV off the gap in the median, and up to 1.7. Here k is in the reciprocal axes of the conventional cell."]}, "run_times": {"this_calculation": ["The learned potential PET-MAD, first guess at the structure, which DFT may not use (38 atoms): 11 s on 4 vCPUs (AMD EPYC).", "VASP, BEEF-vdW single point, 2 runs (38 atoms): 3.9 min (32 k-points) and 4.2 min (2×2×2 k-mesh, spin-polarised, light settings) on 32 vCPUs (AMD EPYC).", "The learned potential PET-OMat, finite-difference Hessian to precondition DFT's relaxation (38 atoms): 10 s on 4 vCPUs (AMD EPYC).", "VASP, BEEF-vdW relaxation (38 atoms, 2×2×2 k-mesh, 3 steps): 5.6 min on 32 vCPUs (AMD EPYC).", "VASP, BEEF-vdW single point with band energies (38 atoms, 3×3×3 k-mesh, bands at 46 k-points): 14 min on 32 vCPUs (AMD EPYC).", "Together these used 15 vCPU-hours."]}}